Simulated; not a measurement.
{"formula": "Ba2Mg(BO3)2", "space_group": "R-3m", "property": "quasiparticle band gap", "method": {"name": "G₀W₀ from r²SCAN, without phonons or spin–orbit coupling, but for the values that name the coupling", "program": "dft", "known_error": "In our tests on 11 crystals to which it gave over 7 eV, G₀W₀ from r²SCAN missed the measured band gap by 0.45 eV on average and by up to 0.9, and was too wide in all five oxides and too narrow in three of four fluorides."}, "notes": ["For the gap with spin–orbit coupling, each band edge is moved as the coupling moves it in r²SCAN.", "Excitons absorb light below this gap: by some tens of meV in a covalent semiconductor, by up to several tenths of an eV in an oxide, and by 1 to 4 eV where molecular ions or separate groups, such as NO₂⁻ or VO₄³⁻, hold them.", "The DFT code gives the quasiparticle levels, and our own scripts extrapolate them in plane waves and k-points and interpolate them onto a denser mesh of k-points."], "values": {"band_gap_eV": 7.67, "gap_type": "direct", "valence_top_at": "Γ", "conduction_bottom_at": "Γ", "least_direct_gap_eV": 7.67, "numerical_error_eV": 0.1, "quasiparticle_weight_at_valence_top": 0.79, "quasiparticle_weight_at_conduction_bottom": 0.86, "gap_between_the_same_states_in_r²SCAN_eV": 5.61, "gap_between_the_same_states_with_bare_exchange_eV": 15.4, "band_gap_with_spin_orbit_eV": 7.67, "least_direct_gap_with_spin_orbit_eV": 7.67}, "structure": {"cell": {"a": 5.352, "c": 16.563}, "sites": [["Ba", "6c", 0, 0, 0.2238], ["Mg", "3a", 0, 0, 0], ["B", "6c", 0, 0, 0.4101], ["O", "18h", 0.1495, 0.8505, 0.5908]], "relaxed_in": "r²SCAN", "starting_structure": "a measured one from the Crystallography Open Database"}, "ground_state": {"method": "r²SCAN", "program": "dft", "energy_above_hull_meV_per_atom": 0, "band_gap_eV": 5.6, "magnetic_order": "none"}, "notes_on_the_results": {"notes": ["On 50 k-points, with the screening and the empty bands cut off at 100 eV, G₀W₀'s gap is an unconverged 7.03 eV. Extrapolating the mesh, from 16 and 50 points, changes that by −0.01 eV. Extrapolating the basis, by runs with harder PAW files and cutoffs of up to 260 eV on a coarser mesh, and by a remainder that is fitted to higher cutoffs in small cells, changes it by +0.64 eV. The numerical error is about ±0.10 eV, mostly from the basis.", "Leaving out phonons usually makes so wide a gap wider than the real one, but G₀W₀ itself can fall short here, and the two errors then partly cancel: against measured gaps with the phonons' narrowing removed, G₀W₀ from r²SCAN was 0.3 eV too narrow in MgO and 0.9 in LiF.", "Spin–orbit coupling changes r²SCAN's gap by under 0.02 eV."]}, "run_times": {"this_property": ["G₀W₀@r²SCAN quasiparticle energies with their ground state, 6 runs (11 atoms): from 8 s (4 k-points, 347 bands, 100 eV screening cutoff) to 27 s (4 k-points, 1,340 bands, 260 eV screening cutoff) on 4 vCPUs (AMD EPYC), summing to 1.7 min.", "r²SCAN single point with band energies, 2 runs (11 atoms, 108 k-points): 7 s (bands at 2 k-points) and 8 s (bands at 8 k-points) on 4 vCPUs (AMD EPYC).", "r²SCAN+SOC single point with band energies (11 atoms, 108 k-points, with a search for the band edges over many further k-points): 7 s on 16 vCPUs (AMD EPYC).", "Together these used 9.6 vCPU-minutes."]}}